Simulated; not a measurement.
{"material": "amorphous Si₇₁B₂₉ oxide", "nominal_atomic_percent": {"B": 10.16, "O": 64.97, "Si": 24.87}, "how_its_cells_were_made": "The learned potential PET-MAD-S 1.6 cooled 6 melts of about 99 atoms (starting temperature 4400 to 4500 K) at 120 K/ps, with its pressure corrected to DFT's, to 45% of their starting temperature, and then to 300 K in a few ps. VASP, in r²SCAN+rVV10 without spin, then relaxed each glass's atoms and volume at 0 K. Springs kept the hot anions from pairing. So fast a quench leaves more disorder than a real glass has, and the composition may really crystallise or unmix.", "caution": "Some of these results are doubtful; see the notes after them.", "cells": 6, "density": {"method": "The volume that VASP's r²SCAN+rVV10 gave after the learned potential's quench.", "known_error": "It was 4% from the measured density (root mean square) in 45 oxide glasses and dense films.", "caution": "Some of these results are doubtful; see the notes after them.", "g_per_cm3": 2.1, "notes_on_the_results": {"caution": ["In cell 5, 12% of the volume lies over 2.2 Å from any atom, where another cell of this glass has 5%. Such holes can put the density, the conductivity and the dielectric constants far under a dense film's."]}}, "thermal_conductivity": {"method": "Calculated by the harmonic theory of Allen and Feldman, in r²SCAN+rVV10 without spin, by our plane-wave PAW DFT code. That relaxed each cell's atoms again at its volume, to 0.003 eV/Å, and found its force constants by perturbation theory, at 500 eV and Γ. They were interpolated to 4×4×4 wavevectors, with the long-ranged forces of the Born charges. A mode's diffusivity sums its couplings to the others by the heat flux, and we gave that sum's delta function a Gaussian's standard deviation of 1.6 to 1.7 meV, which is four spacings of the lower half of the modes. The modes have Bose–Einstein statistics, and the structure is frozen at every temperature. Anharmonicity, the long free paths of sound waves, any electrons' heat and a film's interfaces are left out.", "known_error": "It usually reads low, and it failed its check on films. For about 55 bulk oxide glasses at room temperature, it gave a median 0.8 of the measured value, and 0.65 to 1.1 for eight in ten. About a quarter of those were measured as diffusivities, which we multiplied by our own heat capacities. For 19 oxide and nitride films the median was 0.8 too, but that range was 0.5 to 1.6, and it predicted the changes between one laboratory's films no better than assuming none. In–Zn and In–Ga–Zn oxides read 0.45 to 0.75, and no oxide of Hf or Zr could be checked. Other temperatures are nearly unchecked, and the cold values can be much lower still, as Si₃N₄'s was at 100 K.", "numerical_tests": "In tests on three to fourteen oxide cells each, other k-points, a higher cutoff or HSE06 moved the value at 300 K by under 2%. Twice the atoms moved Al₂O₃'s by 2%, and SiO₂'s by −1 ± 8%. VASP's force constants, with our own sum, agreed within 3% in two cells.", "at_300_k_w_per_m_k": 0.797, "its_standard_error_over_the_cells": 0.02, "by_cell_at_300_k_w_per_m_k": {"1": 0.801, "2": 0.851, "3": 0.717, "4": 0.752, "5": 0.797, "6": 0.866}, "thermal_diffusivity_at_300_k_mm2_per_s": 0.497, "by_temperature_w_per_m_k": {"100 K": 0.394, "150 K": 0.547, "200 K": 0.655, "250 K": 0.736, "300 K": 0.797, "400 K": 0.884, "500 K": 0.941, "600 K": 0.979}}, "minimum_thermal_conductivity": {"method": "Cahill and Pohl's formula, for comparison, with the speeds of sound from Voigt's averages of VASP's r²SCAN+rVV10 elastic constants. For those a learned potential proposed how the ions follow a strain.", "known_error": "For about 75 oxides and nitrides, the value at 300 K was a median 1.0 times the measured one, and 0.7 to 1.6 for eight in ten. Such cells' Young's moduli average about a fifth under the measured ones, so the speeds are probably a tenth low.", "longitudinal_and_transverse_speeds_km_per_s": [5.4, 3.23], "at_300_k_w_per_m_k": 0.98, "at_high_temperature_w_per_m_k": 1.1}, "thermodynamics": {"method": "Our harmonic sums over the same r²SCAN+rVV10 modes of our DFT code, at constant volume.", "known_error": "They weren't checked against measurements. They leave out anharmonicity, expansion, the glass transition and the configurational entropy.", "heat_capacity_j_per_g_k": {"100 K": 0.278, "150 K": 0.428, "200 K": 0.557, "250 K": 0.668, "300 K": 0.764, "400 K": 0.915, "500 K": 1.02, "600 K": 1.1}, "vibrational_entropy_at_300_k_j_per_k_and_mole_of_atoms": 13.8, "zero_point_energy_mev_per_atom": 112.0}, "vibrations": {"method": "Our sums over the same harmonic r²SCAN+rVV10 modes and Allen–Feldman diffusivities of our DFT code, with the cells pooled. A participation ratio is 1 where all atoms share a mode's energy equally.", "known_error": "They weren't checked against measurements. In four cells of various glasses, VASP's wavenumbers agreed within about 5 cm⁻¹ (root mean square). So small a cell describes the lowest band poorly, and overstates a localised mode's participation ratio.", "columns": ["per cent of the modes", "their mean diffusivity in mm²/s", "per cent of the conductivity at 300 K", "their mean participation ratio at Γ", "per cent of the infrared intensity at Γ, by the Born charges of every cell"], "by_wavenumber_per_cm": {"0 to 100": [6.9, 0.798, 19.5, 0.44, 0.0], "100 to 200": [10.7, 0.704, 25.7, 0.46, 0.1], "200 to 300": [10.2, 0.59, 19.1, 0.46, 0.5], "300 to 400": [11.7, 0.464, 15.4, 0.46, 2.8], "400 to 500": [10.9, 0.333, 8.9, 0.43, 7.7], "500 to 600": [5.3, 0.242, 2.7, 0.36, 2.3], "600 to 700": [6.7, 0.295, 3.3, 0.27, 3.1], "700 to 800": [5.8, 0.326, 2.5, 0.3, 2.7], "800 to 900": [5.7, 0.151, 0.9, 0.21, 4.3], "900 to 1000": [4.3, 0.069, 0.2, 0.12, 8.0], "1000 to 1100": [6.8, 0.158, 0.6, 0.17, 28.7], "1100 to 1200": [7.2, 0.232, 0.7, 0.21, 15.6], "1200 to 1300": [1.6, 0.146, 0.1, 0.08, 3.8], "1300 to 1400": [3.4, 0.199, 0.2, 0.09, 13.0], "1400 to 1500": [2.3, 0.249, 0.1, 0.08, 6.2], "1500 to 1600": [0.3, 0.068, 0.0, 0.03, 1.0], "2000 to 2100": [0.1, 0.004, 0.0, 0.02, 0.3]}}, "dielectric_response": {"method": "Perturbation theory in r²SCAN+rVV10 by our DFT code, on a shifted 2×2×2 mesh, with the ions' part from the harmonic modes at Γ. One soft mode can dominate that part in a cell, so these are medians over every cell.", "known_error": "These weren't themselves checked against measurements. In 356 oxide cells both constants were a median 2% above those of a method in VASP, whose static constant erred by about 25% against measured oxides. That one was 1.6 to 1.8 times too high for five of nine films with much La or Zr, and only 0.4 to 0.6 of the four highest measured constants, those of Nb₂O₅, SrTa₂O₆, LaLuO₃ and a bismuth borate.", "electronic_dielectric_constant": 2.13, "static_dielectric_constant": 3.68, "mean_born_charges_e": {"B": 2.2, "O": -1.58, "Si": 3.23}}, "notes_on_the_results": {"caution": ["In these cells, as last relaxed in r²SCAN+rVV10 by our DFT code, boron has only two neighbours within 2 Å at 2 of 60 sites. The learned potential's fast quench often leaves such atoms, which a real glass needn't have. In r²SCAN+rVV10, cells with them typically have a harmonic mode at 1,800 to 2,100 cm⁻¹, which cells without them lack."]}, "run_times": ["r²SCAN+rVV10 relaxation, perturbation theory with a field and Allen–Feldman sums in our DFT code, 6 runs (97 to 100 atoms): 361 to 812 s each on 16 vCPUs (AMD EPYC)."]}